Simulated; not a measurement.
{"formula": "Y2Ru2Ir3B4", "space_group": "Fmmm", "property": "Mössbauer parameters", "of": {"nucleus": "99Ru"}, "method": {"name": "r²SCAN", "program": "dft", "known_error": "In our tests its isomer shifts missed 11 measured ones by 0.06 mm/s on average, of a range of 1.9."}, "notes": ["The parameters are for atoms at rest. Velocities are for the γ ray of 89.4 keV. The coupling is eQVzz, for the excited level's tabulated quadrupole moment Q of +231 mb (Stone, IAEA, INDC(NDS)-0833, 2021).", "The isomer shift is against Ru metal, from the density at the nucleus by a straight line that is fitted to the measured shifts of 11 sites. Four of those are complex ions, which we calculated in salts of our own choice. We haven't compared this nucleus's calculated couplings with measured ones.", "Spin–orbit coupling is left out, which can move the gradients at and beside Ir. In our tests it moved some heavy elements' by next to nothing, and Bi's in Bi₂Se₃ by over half."], "structure": {"cell": {"a": 5.461, "b": 9.619, "c": 11.492}, "sites": [["Y", "8i", 0, 0, 0.3617], ["Ru", "8e", 0.25, 0.25, 0], ["Ir", "4a", 0, 0, 0], ["Ir", "8f", 0.25, 0.25, 0.25], ["B", "16m", 0, 0.1596, 0.1309]], "relaxed_in": "r²SCAN", "starting_structure": "a calculated one from the Open Quantum Materials Database"}, "values": {"sites": {"Ru": {"isomer_shift_mm_per_s": -0.31, "quadrupole_coupling_mm_per_s": 0.37, "Vzz_1e21_V_per_m2": 4.76, "asymmetry": 0.61, "Vzz_axis": "at 83° to its shortest bond (to B)"}}}, "ground_state": {"method": "r²SCAN", "program": "dft", "energy_above_hull_meV_per_atom": 0, "magnetic_order": "none"}, "notes_on_the_results": {"notes": ["By Löwdin's projections, Ru's d orbitals hold 7.29 electrons, and dxy + dx²−y² − (dxz + dyz)/2 − dz² is −0.31, with z along the axis of Vzz. These counts move charge from anions to cations, so they compare only between sites with like neighbours, and to about 0.03 electron. A positive imbalance makes Vzz more positive, but uneven p orbitals, which aren't counted, often outweigh it."]}, "run_times": {"this_property": ["r²SCAN single point with electric field gradients, 2 runs (11 atoms): 10 s (9×9×9 k-mesh) and 16 s (1,372 k-points) on 16 vCPUs (AMD EPYC).", "r²SCAN single point (11 atoms, 9×9×9 k-mesh): 12 s on 16 vCPUs (AMD EPYC).", "Together these used 10 vCPU-minutes."]}}